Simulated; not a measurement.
{"formula": "KTlSnSe2", "space_group": "C2/m", "property": "orbital make-up of the electronic states", "method": {"name": "r²SCAN+rVV10, with Löwdin's projections of the states", "program": "our DFT code", "known_error": "In our tests on 61 crystals, our DFT code and VASP agreed within 0.05 eV on a centre and 1 point on a share nine times in ten, but another choice of orbitals often changes a share by 10 to 60% of itself, and typically moves a centre by 0.1 eV, or by 0.3 for an early metal's d and 0.7 for a metal's p."}, "notes": ["Our DFT code projects the states on free atoms' orbitals, made orthogonal by Löwdin's method, and our own script averages over energy, so counts and shares are approximate.", "A shell's centre is the mean energy of the middle 80% of its filled states, over all its element's atoms, and its marks are the means around their 10% and 90% points. Its count includes its share of the bonds, so a formally empty shell has one too.", "Energies are from the valence-band top, and states are counted down to −17 eV. A shell may have gaps between its marks, so its centre is a mean and needn't be a level. Weight in a distant band can pull a mark far out, and the centre too.", "The shares of the highest filled and the lowest empty state are means over any states that are degenerate with them. Those within 0.3 eV can differ, since a flatter band nearby can outweigh that state.", "The rest of the states lies in shells that aren't named, such as most elements' outer s, or in no orbital, as between the atoms. Most metals' empty p shells aren't projected on, so their neighbours' counts and shares take in part of that weight.", "These states are calculated without spin–orbit coupling, which would split Se 4p, Sn 5p and Tl 6p.", "The remaining notes are on the crystal's structure and ground state.", "Without spin–orbit coupling, a narrow gap in r²SCAN+rVV10 of a compound of Sb, Te, Hg or Tl can be too wide as well as too narrow."], "values": {"filled_shells": {"K 3p": {"electrons_per_atom": 6.0, "centre_eV": -14.14, "lower_mark_eV": -14.2, "upper_mark_eV": -14.0}, "Tl 6s": {"electrons_per_atom": 1.8, "centre_eV": -4.77, "lower_mark_eV": -6.1, "upper_mark_eV": -1.1}, "Tl 6p": {"electrons_per_atom": 1.1, "centre_eV": null, "lower_mark_eV": null, "upper_mark_eV": -0.9}, "Sn 5s": {"electrons_per_atom": 1.7, "centre_eV": -6.01, "lower_mark_eV": -9.6, "upper_mark_eV": -0.8}, "Sn 5p": {"electrons_per_atom": 2.0, "centre_eV": null, "lower_mark_eV": null, "upper_mark_eV": -0.9}, "Se 4p": {"electrons_per_atom": 4.7, "centre_eV": -2.16, "lower_mark_eV": -5.1, "upper_mark_eV": -0.7}}, "shares_within_0.3_eV_of_the_valence_band_top_percent": {"Se 4p": 65, "Sn 5s": 15, "Sn 5p": 10, "Tl 6s": 5, "Tl 6p": 2, "the rest": 3}, "shares_within_0.3_eV_of_the_conduction_band_bottom_percent": {"Sn 5p": 39, "Tl 6p": 20, "Se 4p": 16, "Sn 5s": 5, "Tl 6s": 2, "the rest": 17}, "shares_of_the_highest_filled_state_percent": {"Se 4p": 69, "Sn 5s": 17, "Sn 5p": 7, "Tl 6s": 4, "Tl 6p": 1, "the rest": 3}, "shares_of_the_lowest_empty_state_percent": {"Sn 5p": 32, "Tl 6p": 29, "Se 4p": 12, "Sn 5s": 3, "Tl 6s": 3, "the rest": 19}}, "structure": {"cell": {"a": 15.845, "b": 4.15, "c": 11.903, "beta": 123.32}, "sites": [["K", "4i", 0.2219, 0, 0.1835], ["Tl", "4i", 0.1033, 0, 0.4677], ["Sn", "4i", 0.4537, 0, 0.1122], ["Se", "4i", 0.1176, 0, 0.8129], ["Se", "4i", 0.3578, 0, 0.6802]], "relaxed_in": "r²SCAN+rVV10", "starting_structure": "a calculated one from the Alexandria database"}, "ground_state": {"method": "r²SCAN+rVV10", "program": "our DFT code", "energy_above_hull_meV_per_atom": 52, "magnetic_order": "none"}, "notes_on_the_results": {"notes": ["Part of Tl 6p lies far down, among the s bands, which pull its lower mark down to −12.6 eV, and can pull its centre too, which comes out at −3.52 eV, so neither is given as a value.", "Part of Sn 5p lies far down, among the s bands, which pull its lower mark down to −10.9 eV, and can pull its centre too, which comes out at −3.26 eV, so neither is given as a value.", "The highest energy at which K 3p holds most of the states is −13.99 eV, and the next band begins 0.70 eV above that."]}, "run_times": {"this_property": ["Our DFT code, r²SCAN+rVV10 single point with density of states (10 atoms, 7×7×7 k-mesh, 14×14×14 k-mesh for the density of states): 3.2 min on 16 vCPUs (Intel Xeon)."]}}